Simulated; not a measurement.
{"formula": "NaBH4", "space_group": "P4_2/nmc", "property": "point defect", "of": {"defect": "interstitial B"}, "method": {"name": "r²SCAN supercell at one k-point, searched from several starting structures in PBEsol, corrected for its size, and set against HSE06's band edges", "program": "VASP 6.6.1, with our DFT code for the band edges and the permittivity, and pydefect 0.10.1 for the correction"}, "notes": ["Charges from +3 to −3 were calculated, in a supercell of 96 atoms whose images lie 10.4 Å apart. There, at one mean-value k-point, away from Γ, VASP relaxed 14 defect structures with PBEsol, and then, with r²SCAN, the best at each charge that the defect held. A relaxation stops, often at its first step in the second functional, once it is predicted to gain under 4 meV more in the first or 8 meV in the second, and that gain is counted. One that runs out of steps may have up to 50 meV left. The size correction (after Kumagai and Oba) uses a static permittivity of 4.9 to 7.6 by axis.", "Each charge's spin was chosen at a k-point that splits degenerate levels, and in PBEsol unless another came close there, so a higher one may be the true one. Only its likeliest places were calculated, so a lower one may have been missed. Only the nearest neighbours are listed, so longer bonds may be left out.", "The remaining notes are on the crystal's structure and ground state.", "The gap in r²SCAN is typically 20 to 30% too narrow, by our tests."], "caution": "Some of these results are doubtful; see the notes after them.", "values": {"stable_charges": null, "transition_levels": null, "formation_energy_with_fermi_level_at_valence_band_top_eV": null, "formation_energy_with_fermi_level_in_mid_gap_eV": null}, "structure": {"origin_choice": 2, "cell": {"a": 4.294, "c": 5.803}, "sites": [["Na", "2a", 0.75, 0.25, 0.75], ["B", "2b", 0.75, 0.25, 0.25], ["H", "8g", 0.25, 0.5175, 0.6295]], "relaxed_in": "r²SCAN", "starting_structure": "a calculated one from the Materials Project"}, "ground_state": {"method": "r²SCAN", "program": "our DFT code", "energy_above_hull_meV_per_atom": 0, "magnetic_order": "none"}, "notes_on_the_results": {"notes": ["The band edges are HSE06's, by our DFT code, 7.6 eV apart. Aligned by the mean electrostatic potential, HSE06's valence-band top lies 0.55 eV below r²SCAN's, and its conduction-band bottom 0.25 eV above r²SCAN's, whose gap is 6.82 eV with the supercell's settings. Unless it is said below, a deep level stays put while those edges move, so its depth changes by that edge's shift.", "The defect's levels aren't settled, since at a charge of −3 a run didn't finish or didn't settle.", "The study goes on without counting those runs of the defect, so none of the numbers below is settled. As the Fermi level rises through the gap, the defect's charge goes from +3 to +1, then 0, then −1, then −2. (+3/+1) lies 1.59 eV above the valence-band top and 6.02 eV below the conduction-band bottom. It takes more than one electron at once (negative U), and there the charge +2 lies 0.57 eV higher. (+1/0) lies 4.87 eV above the valence-band top and 2.75 eV below the conduction-band bottom. (0/−1) lies 5.51 eV above the valence-band top and 2.11 eV below the conduction-band bottom. (−1/−2) lies 6.07 eV above the valence-band top and 1.55 eV below the conduction-band bottom.", "At a charge of +3, it has 6 H at 1.45 to 1.52 Å, and one Na atom has moved 1.7 Å away from it. At a charge of +1, it has 3 H at 1.19 to 1.32 Å, and one H atom has moved 1.6 Å off its site. At a charge of 0, with one unpaired electron and 72% of the atoms' spin on one B, it has 3 H at 1.20 to 1.35 Å, and one H atom has moved 1.4 Å off its site. At a charge of −1, it has 2 H at 1.22 to 1.35 Å, and one H atom has moved 1.3 Å off its site. At a charge of −2, with one unpaired electron and 63% of the atoms' spin on two B, it has 2 H at 1.22 Å, and one H atom has moved 1.7 Å off its site.", "Formation energy, not settled: 2.67 eV with the Fermi level in mid-gap (−4.32 eV at the valence-band top and 0.07 eV at the conduction-band bottom), with a chemical potential, counted from the element at 0 K, of −0.29 eV for B, in equilibrium with solid NaH from the Materials Project and solid Na₂B₁₂H₁₂ from the Materials Project. By these energies the crystal can't form from H₂ at 1000 K and 1 bar (−0.71 eV for H), so the growth that needs the least of that gas is taken, whether or not it is the best. Where the energy is below zero, the defect would form until it had moved the Fermi level.", "At a charge of 0 the defect can capture a hole from the valence-band top, which frees 4.87 eV. Its luminescence isn't settled, since its levels aren't, so these numbers are only for information. The atoms then move, by 5.0 amu^½ Å in mass-weighted distance, and give 2.02 eV to phonons, so the emission peaks at 2.84 eV. Of that relaxation, 0.46 eV is the correction for the cell's size, mostly for the ions' polarisation beyond it. The motion and its forces are only those within the cell. By the forces that set off that motion, the phonons' mean energy is 58 meV, and so the Huang–Rhys factor is 35. That makes the band 0.80 eV wide at half its height in the cold, and 0.90 eV at 300 K. The two states' parabolas cross 1.00 eV up, which is the classical barrier to capture without light. Any error in HSE06's gap passes into these energies.", "At a charge of −3 at least one starting structure didn't settle, or rearranged the whole cell, and is left out.", "The remaining notes are on the crystal's structure and ground state.", "The crystal's relaxation began in space group P-42_1c with 12 atoms in the primitive cell, and ended within 0.03 Å of the higher symmetry of space group P4_2/nmc."], "on_the_method": {"known_error": "This sort of defect wasn't checked systematically, but donors' levels deeper than 0.1 eV were 0.4 eV from measured ones on average, and anion vacancies' 0.6 eV; formation energies were 0.5 eV off for Schottky and Frenkel pairs, nearly all in halides, and a like calculation of neutral oxygen vacancies was 0.8 eV off."}}, "run_times": {"this_property": ["Our DFT code, r²SCAN single point, 2 runs (12 atoms): 4 s (96 k-points) and 6 s (360 k-points) on 4 vCPUs (Intel Xeon).", "Our DFT code, HSE06 single point with band energies (12 atoms, 54 k-points, bands at 4 k-points): 17 s on 16 vCPUs (AMD EPYC).", "Our DFT code, r²SCAN single point with band energies (12 atoms, 245 k-points, bands at 4 k-points): 5 s on 4 vCPUs (Intel Xeon).", "Our DFT code, r²SCAN DFPT Γ-point phonons, permittivity and Born charges with their ground state (12 atoms, 96 k-points, further k-points of its own for the field's response): 15 s on 16 vCPUs (AMD EPYC).", "pydefect, finite-size charge corrections, 20 runs: 2 to 4 s each on 4 vCPUs, summing to 48 s.", "Its runs, timed or not, include those on the perfect crystal, and any on an element, but not those behind its hull of competing phases."]}}